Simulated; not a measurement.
{"formula": "MgInSn2", "space_group": "Cmcm", "property": "plasma frequency and Fermi velocity", "method": {"name": "r²SCAN", "program": "The DFT code and BoltzTraP2 26.3.1", "known_error": "In our tests on 28 metals, its plasma frequencies missed the measured ones by 13% in the median and were mostly too high, most of all in the magnets Fe and FeSn, at 1.7 and 2.6 times the measured."}, "notes": ["BoltzTraP2 interpolated the bands from 1111 irreducible k-points. The sums over the Fermi surface are at 300 K, without spin–orbit coupling. The plasma frequency is Drude's, unscreened. All electrons are taken to have one mean free path λ, which isn't calculated. Correlations that make electrons heavier are left out.", "The remaining notes are on the crystal's structure and ground state.", "r²SCAN puts grey tin, the reference for Sn, about 0.1 eV per atom too far below white tin, the metal (against the real difference in Mehl et al., arXiv:2010.07168). So a metal's formation energy can be about 0.1 eV too high for each Sn atom, as our fit to measured intermetallics also finds, with a wide scatter. That changes its energy above the hull only where elemental Sn is a competing phase."], "caution": "The crystal's structure or ground state is in some doubt; see the notes after the results.", "values": {"plasma_frequency_eV": 6.21, "rms_fermi_velocity_1e5_m_per_s": 9.69, "resistivity_times_mean_free_path_1e-16_ohm_m2": 13.1, "lowest_plasma_frequency_eV": 5.52, "highest_plasma_frequency_eV": 6.94, "resistivity_times_mean_free_path_along_best_axis_1e-16_ohm_m2": 10.9, "resistivity_times_mean_free_path_along_worst_axis_1e-16_ohm_m2": 15.8}, "structure": {"cell": {"a": 4.291, "b": 11.049, "c": 8.97}, "sites": [["Mg", "4c", 0, 0.1824, 0.25], ["In", "4c", 0, 0.909, 0.25], ["Sn", "8f", 0, 0.3572, 0.5131]], "relaxed_in": "r²SCAN", "starting_structure": "a calculated one from the Alexandria database"}, "ground_state": {"method": "r²SCAN", "program": "dft", "energy_above_hull_meV_per_atom": 140, "magnetic_order": "none"}, "notes_on_the_results": {"notes": ["The plasma frequency is 6.94 eV along b, 6.09 along a and 5.52 along c, with a root mean square of 6.21. On their own k-mesh, these sums have 0.42 states per eV and atom at the Fermi level.", "The resistivity times λ is 10.9 × 10⁻¹⁶ Ω m² along b, 13.6 along a and 15.8 along c, with a harmonic mean of 13.1.", "The remaining notes are on the crystal's structure and ground state.", "The crystal's relaxation moved far from the starting structure.", "Another structure of this formula, one from Alexandria in space group Cmmm, lies 23 meV per atom below the crystal."]}, "run_times": {"this_property": ["r²SCAN single point with band energies (8 atoms, 240 k-points, bands at 88 k-points): 31 s on 4 vCPUs (Intel Xeon).", "r²SCAN single point with band energies, 6 runs (8 atoms, 240 k-points): from 9 s (bands at 193 k-points) to 23 s (bands at 1,111 k-points) on 16 vCPUs (Intel Xeon), summing to 96 s.", "BoltzTraP2, band interpolation and Boltzmann transport, 4 runs (8 atoms, 7 bands): from 14 s (88 irreducible k-points) to 16 s (1,111 irreducible k-points) on 4 vCPUs (Intel Xeon), summing to 61 s.", "Together these used 32 vCPU-minutes."]}}